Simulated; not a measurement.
{"formula": "CaFe5O7", "space_group": "P2_1/m", "property": "orbital make-up of the electronic states", "method": {"name": "r²SCAN+U (U = 2.5 eV on Fe), with Löwdin's projections of the states", "program": "our DFT code", "known_error": "In our tests on eleven compounds of Cr to Ni, VASP's U, which acts on other orbitals than our DFT code's, gave the d states 1 to 9 points more of the valence edge, in one made the lowest empty state another band's, and moved the d states' centre up by up to 0.4 eV and the anion's p down by up to 0.6 in the five where those were compared, while another choice of orbitals often changes a share by 10 to 60% of itself."}, "notes": ["Our DFT code projects the states on free atoms' orbitals, made orthogonal by Löwdin's method, and our own script averages over energy, so counts and shares are approximate.", "A shell's centre is the mean energy of the middle 80% of its filled states, over all its element's atoms, and its marks are the means around their 10% and 90% points. Its count includes its share of the bonds, so a formally empty shell has one too.", "What a shell has below the lowest energy that is counted, as in the 2s bands of N, O and F, is left out, so its count can be short.", "Energies are from the valence-band top, and states are counted down to −12 eV. A shell may have gaps between its marks, so its centre is a mean and needn't be a level. Weight in a distant band can pull a mark far out, and the centre too.", "The U lowers the filled states of the shell that it acts on and raises the empty ones, so these figures depend on its size.", "The shares of the highest filled and the lowest empty state are means over any states that are degenerate with them. Those within 0.3 eV can differ, since a flatter band nearby can outweigh that state.", "The rest of the states lies in shells that aren't named, such as most elements' outer s, or in no orbital, as between the atoms. Most metals' empty p shells aren't projected on, so their neighbours' counts and shares take in part of that weight.", "The empty d shell of Ca is projected on for the shares, and not for the counts.", "The d shell of Ca is wide enough to take in part of the neighbours' states, so its weight in the filled states can be too high.", "The remaining notes are on the crystal's structure and ground state.", "In our tests on oxides, the gap in r²SCAN with a U missed measured ones by 0.5 eV on average, and was about as often too wide as too narrow.", "r²SCAN+U can choose the wrong magnetic order, or give one to a crystal that really has none."], "caution": "The crystal's structure or ground state is in some doubt; see the notes after the results.", "values": {"filled_shells": {"Fe 3d": {"electrons_per_atom": 6.0, "centre_eV": -4.85, "lower_mark_eV": -8.0, "upper_mark_eV": -1.1}, "O 2p": {"electrons_per_atom": 5.2, "centre_eV": -4.17, "lower_mark_eV": -6.7, "upper_mark_eV": -1.9}}, "shares_within_0.3_eV_of_the_valence_band_top_percent": {"Fe 3d": 90, "O 2p": 8, "Ca 3d": 1, "the rest": 1}, "shares_within_0.3_eV_of_the_conduction_band_bottom_percent": {"Fe 3d": 92, "O 2p": 6, "the rest": 2}, "shares_of_the_highest_filled_state_percent": {"Fe 3d": 92, "O 2p": 7, "the rest": 1}, "shares_of_the_lowest_empty_state_percent": {"Fe 3d": 93, "O 2p": 4, "the rest": 3}}, "structure": {"cell": {"a": 5.326, "b": 18.02, "c": 6.077, "beta": 106.57}, "sites": [["Ca", "2e", 0.4109, 0.25, 0.1024], ["Ca", "2e", 0.4341, 0.25, 0.6085], ["Fe", "2a", 0, 0, 0], ["Fe", "2c", 0, 0, 0.5], ["Fe", "4f", 0.0841, 0.6548, 0.7697], ["Fe", "4f", 0.0787, 0.6561, 0.2706], ["Fe", "4f", 0.4456, 0.0767, 0.8614], ["Fe", "4f", 0.4501, 0.075, 0.362], ["O", "2e", 0.0776, 0.25, 0.2723], ["O", "2e", 0.0976, 0.25, 0.7685], ["O", "4f", 0.1452, 0.1037, 0.0509], ["O", "4f", 0.1497, 0.1035, 0.5229], ["O", "4f", 0.2612, 0.5241, 0.8149], ["O", "4f", 0.2594, 0.529, 0.3151], ["O", "4f", 0.3552, 0.6677, 0.6025], ["O", "4f", 0.3565, 0.6679, 0.0757]], "relaxed_in": "r²SCAN+U (U = 2.5 eV on Fe)", "starting_structure": "a calculated one from the Materials Project"}, "ground_state": {"method": "r²SCAN+U", "program": "our DFT code", "energy_above_hull_meV_per_atom": 18, "magnetic_order": "antiferromagnetic"}, "notes_on_the_results": {"notes": ["The remaining notes are on the crystal's structure and ground state.", "Another structure of this formula, one from the Materials Project in space group P2_1/m too but with its atoms arranged differently, lies 10 meV per atom below the crystal.", "The lowest calculated mixture of competing phases rests on the fitted energy of Fe, with which that metal's compounds are usually off by 0.1 eV for each of its atoms, and seldom by over 0.3. Alloys and other metal-rich compounds of Fe are left out in r²SCAN+U, and one of them might lower the mixture.", "The electrons with a U may settle in several states, and this is the lowest that a search found in this cell."]}, "run_times": {"this_property": ["Our DFT code, r²SCAN+U single point with density of states, 2 runs (52 atoms, 90 k-points, 330-point k-mesh for the density of states, spin-polarised): 12 min each on 16 vCPUs (AMD EPYC).", "Of these, the runs added for the analysis of the shells (methods run: r²SCAN+U) used 3.2 vCPU-hours.", "Of these, the runs added for the analysis of the band edges (methods run: r²SCAN+U) used 3.3 vCPU-hours.", "A calculation may also rest on runs that weren't added for it."]}}